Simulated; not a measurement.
{"formula": "Cu(NH3)2Cl2", "space_group": "Cmcm", "property": "relaxed structure and formation energy", "method": {"name": "r²SCAN+rVV10", "program": "dft", "known_error": "On molecular and organic crystals with hydrogen in our tests, none with a Hubbard U, it put 14 formation energies 0.1 eV per atom below their measured enthalpies, and made volumes 5% too small, on average. Its competing phases and elements may have used any of our builds. Put on one zero, their energies agreed within 0.13 meV per atom in nine of ten, but about one magnetic run in fifty ended in another state."}, "notes": ["The hull is built from a list of measured and predicted phases of these elements, in the same method. Most of those were relaxed by a learned potential and then loosely by DFT, which in a few left the potential's cell as it was.", "In our tests the cohesive energies of 22 transition metals missed by 0.4 eV per atom on average, and a compound carries its elements' errors in proportion.", "The formation energy leaves out zero-point energy, which matters with so much hydrogen, and in our tests those of compounds rich in N–H bonds lay 0.06 to 0.19 eV per atom below their measured enthalpies.", "A label such as H1 counts that element's sites, in the structure's order.", "The formation energy is relative to fcc Cu, N₂ molecules, H₂ molecules and Cl₂ molecules.", "Our list of phases has no other structure of this formula, so none was compared.", "r²SCAN binds monovalent Cu in halides too weakly against divalent Cu and the metal, by 0.3 to 0.5 eV for each Cu atom in our tests against measurement. So it makes the real CuCl, CuBr and CuI unstable, and halides with less Cu too stable.", "Its gap is called direct or indirect in the zone of the magnetic cell, which is twice as large as the crystal's primitive cell and folds its bands.", "Without a U, the gap in r²SCAN+rVV10 of a compound with moments on an open d shell can be several times too narrow.", "r²SCAN+rVV10 can choose the wrong magnetic order, or give one to a crystal that really has none."], "structure": {"cell": {"a": 7.608, "b": 10.649, "c": 5.683}, "sites": [["Cu", "4c", 0, 0.1099, 0.25], ["N", "8g", 0.2423, 0.6092, 0.25], ["H", "8g", 0.1956, 0.5193, 0.25], ["H", "16h", 0.1907, 0.3472, 0.6056], ["Cl", "4c", 0, 0.3337, 0.25], ["Cl", "4c", 0, 0.888, 0.25]], "relaxed_in": "r²SCAN+rVV10", "before_relaxation": {"source": "a measured one from the Crystallography Open Database", "space_group": "Cmcm", "cell": {"a": 7.688, "b": 10.645, "c": 5.736}, "sites": [["Cu", "4c", 0, 0.1131, 0.25], ["N", "8g", 0.2445, 0.6129, 0.25], ["H", "8g", 0.21, 0.548, 0.25], ["H", "16h", 0.202, 0.356, 0.631], ["Cl", "4c", 0, 0.3345, 0.25], ["Cl", "4c", 0, 0.8918, 0.25]]}}, "values": {"formation_energy_eV_per_atom": -0.607, "energy_above_hull_meV_per_atom": 30, "cohesive_energy_eV_per_atom": 3.37, "band_gap_eV": 1.25, "gap_is_direct": false, "least_direct_gap_eV": 1.42, "density_g_per_cm3": 2.43, "volume_Å3_per_atom": 10.46, "magnetic_order": "antiferromagnetic", "kind_of_order_is_decided_in_this_method": true, "net_moment_μB_per_formula_unit": 0.0, "dimensions_of_bonding": 1, "is_polar": false, "nearest_neighbours_Å": {"N–H": 1.02, "Cu–N": 1.96, "Cu–Cl": 2.36}, "neighbours": {"Cu": "2 N at 1.96 Å (180° apart) and 4 Cl (1 at 2.36, 1 at 2.38 and 2 at 2.84 Å) [CuN₂Cl₄ octahedron, uneven bonds]", "N": "3 H at 1.02 Å and 1 Cu at 1.96 Å", "H1": "1 N at 1.02 Å, facing 1 Cl at 2.47 Å (N–H···Cl 163°)", "H2": "1 N at 1.02 Å, facing 1 Cl at 2.49 Å (N–H···Cl 154°)", "Cl1": "1 Cu at 2.38 Å", "Cl2": "3 Cu (1 at 2.36 and 2 at 2.84 Å)"}, "shortest_distances_of_other_pairs_Å": {"Cu–Cu": 3.68}, "lowest_mixture_of_other_formulas": [{"formula": "NH4Cl", "space_group": "P-43m", "share_of_atoms": 0.818, "formation_energy_eV_per_atom": -0.706, "structure_is_from": "the Materials Project"}, {"formula": "Cu3Cl4", "space_group": "I-42m", "share_of_atoms": 0.08, "formation_energy_eV_per_atom": -0.725, "structure_is_from": "OQMD"}, {"formula": "Cu", "share_of_atoms": 0.057}, {"formula": "N2", "space_group": "P4_2/mnm", "share_of_atoms": 0.045, "formation_energy_eV_per_atom": -0.047, "structure_is_from": "the Materials Project"}], "energy_above_that_mixture_meV_per_atom": 30}, "measured": ["Measured at 100 K: a = 7.688 Å, b = 10.645 Å and c = 5.736 Å (Bojar et al., The Canadian Mineralogist, 2010; COD 9015768). The relaxed volume is 1.9% smaller. In the measured cell, the relaxed fractional coordinates put every atom but H within 0.05 Å of its measured place, and every H within 0.33 Å. A measured place of H is often rough, above all where it was found with X-rays, which hardly see H and put it too near the atom that it is bonded to.", "Measured on Cu(NH3)2Cl2 (phase not stated): density 2.32 g/cm³ (298 K).", "Measured on CuCl2(NH3)2 (phase not stated): formation enthalpy -491 kJ/mol, or -0.463 eV/atom (single crystal).", "Measured on CuCl2(NH3)2 (phase not stated): formation enthalpy -491 kJ/mol (single crystal).", "Measured: volume 10.67 Å³/atom (diffraction)."], "notes_on_the_results": {"notes": ["DFT reaches this structure both by itself and after a learned potential has taken the relaxation's first steps. No distortion of lower symmetry was looked for, except any that an order of spins or orbitals brings, so the crystal may be unstable against one.", "Through its 2 N and 4 Cl, Cu shares edges with 2 Cu, and corners with 2 Cu (Cu–Cl–Cu 179°).", "The strongest bonds, judged by their lengths, form chains, and the shortest contact between those is H–Cl at 2.47 Å. Between atoms other than H it is N–Cl at 3.44 Å.", "The relaxed crystal is itself among the listed phases, one from the Materials Project, and the Materials Project or the COD lists a sample in its space group."]}, "run_times": {"relaxation_and_ground_state": ["r²SCAN+rVV10 single point, 7 runs (22 atoms): from 5 s (36 k-points, light settings) to 15 s (36 k-points, spin-polarised, light settings) on 4 vCPUs (AMD EPYC), summing to 70 s.", "r²SCAN+rVV10 single point, 8 runs (spin-polarised, light settings): from 6 s (44 atoms, 18 k-points) to 11 s (44 atoms, 32 k-points) on 16 vCPUs (AMD EPYC), summing to 69 s.", "r²SCAN+rVV10 relaxation, 4 runs (spin-polarised): from 9 s (22 atoms, 36 k-points, 9 steps) to 24 s (44 atoms, 90 k-points, 5 steps) on 16 vCPUs (AMD EPYC), summing to 63 s.", "r²SCAN+rVV10 single point with band energies, 6 runs (44 atoms, 90 k-points, spin-polarised): from 19 s (bands at 18 k-points) to 34 s (bands at 59 k-points) on 16 vCPUs (AMD EPYC), summing to 2.4 min.", "Together these used 77 vCPU-minutes."]}}